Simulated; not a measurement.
{"formula": "BaNi(SeO3)2", "space_group": "Pnma", "property": "electric field gradients and quadrupole couplings", "method": {"name": "r²SCAN+U (U = 2.4 eV on Ni)", "program": "our DFT code", "known_error": "In our tests on 74 crystals, none a known magnet or with a U, 83 quadrupole couplings lay typically 10% from the measured ones, but small ones can be far off, and in four salts with nearly degenerate d orbitals Fe's Mössbauer splittings were mostly 1.6 to 3 times too large."}, "notes": ["The gradients are for atoms at rest. Vzz is the tensor's principal value of largest size. A coupling is the size of eQVzz/h, for the isotope's tabulated quadrupole moment Q (Stone, IAEA, INDC(NDS)-0833, 2021). A site's number counts its element's sites in the structure's order.", "The gradient at Ni is less sure than the known error says. In our repeats of gradients over 0.3 × 10²¹ V/m² that passed our other checks, our DFT code's and VASP's sizes differed by over a quarter at 17 of 48 sites of Ni and 12 of 44 of Ir, against 4% of all others.", "The gradients are those of the magnetic state, whose order, uneven filling of the orbitals or slight distortion can give a site a gradient or an asymmetry that the structure's symmetry forbids. Where it makes a site's atoms differ, the largest is given. An NQR line leaves out the hyperfine field of that order, which would split it.", "The remaining notes are on the crystal's structure and ground state.", "In our tests on oxides of divalent Mn or Ni, the gap in r²SCAN with a U was mostly too narrow, by up to 1.8 eV.", "r²SCAN+U can choose the wrong magnetic order, or give one to a crystal that really has none."], "values": {"sites": {"Ba": {"Vzz_1e21_V_per_m2": 13.4, "asymmetry": 0.17, "isotope": "137Ba", "quadrupole_coupling_size_MHz": 76.4, "highest_NQR_line_MHz": 38.4}, "Ni": {"Vzz_1e21_V_per_m2": -0.9, "asymmetry": 0.47, "isotope": "61Ni", "quadrupole_coupling_size_MHz": 3.54, "highest_NQR_line_MHz": 1.83}, "Se1": {"Vzz_1e21_V_per_m2": -34.1, "asymmetry": 0.14}, "Se2": {"Vzz_1e21_V_per_m2": -34.0, "asymmetry": 0.03}, "O1": {"Vzz_1e21_V_per_m2": 13.9, "asymmetry": 0.12, "Vzz_axis": "towards a neighbouring Se", "isotope": "17O", "quadrupole_coupling_size_MHz": 8.62, "highest_NQR_line_MHz": 2.58}, "O2": {"Vzz_1e21_V_per_m2": 13.9, "asymmetry": 0.08, "Vzz_axis": "towards a neighbouring Se", "isotope": "17O", "quadrupole_coupling_size_MHz": 8.57, "highest_NQR_line_MHz": 2.57}, "O3": {"Vzz_1e21_V_per_m2": 13.3, "asymmetry": 0.16, "Vzz_axis": "towards a neighbouring Se", "isotope": "17O", "quadrupole_coupling_size_MHz": 8.21, "highest_NQR_line_MHz": 2.45}, "O4": {"Vzz_1e21_V_per_m2": 13.7, "asymmetry": 0.13, "Vzz_axis": "towards a neighbouring Se", "isotope": "17O", "quadrupole_coupling_size_MHz": 8.48, "highest_NQR_line_MHz": 2.54}}}, "structure": {"cell": {"a": 14.99, "b": 5.458, "c": 7.231}, "sites": [["Ba", "4c", 0.1183, 0.25, 0.0754], ["Ni", "4c", 0.3757, 0.25, 0.2085], ["Se", "4c", 0.016, 0.25, 0.6259], ["Se", "4c", 0.23, 0.25, 0.531], ["O", "4c", 0.3423, 0.25, 0.4873], ["O", "4c", 0.4068, 0.25, 0.9287], ["O", "8d", 0.0259, 0.0103, 0.7781], ["O", "8d", 0.2242, 0.0085, 0.6796]], "relaxed_in": "r²SCAN+U (U = 2.4 eV on Ni)", "starting_structure": "a guess, made by putting other elements into another crystal's structure, and relaxing or resizing it with learned potentials"}, "ground_state": {"method": "r²SCAN+U", "program": "our DFT code", "energy_above_hull_meV_per_atom": 0, "magnetic_order": "antiferromagnetic"}, "notes_on_the_results": {"notes": ["By Löwdin's projections, O1's p orbital along the axis of Vzz holds 1.40 electrons, and the two across it 1.79 each on average; O2's p orbital along the axis of Vzz holds 1.40 electrons, and the two across it 1.79 each on average; O4's p orbital along the axis of Vzz holds 1.42 electrons, and the two across it 1.80 each on average. These counts move charge from anions to cations, so they compare only between sites with like neighbours, and to about 0.03 electron. In our tests such counts followed large changes of a gradient, but not always those of about 10%."]}, "run_times": {"this_property": ["Our DFT code, r²SCAN+U single point with electric field gradients (40 atoms, 64 k-points, spin-polarised): 97 s on 16 vCPUs (AMD EPYC).", "Our DFT code, r²SCAN+U single point (40 atoms, 64 k-points, spin-polarised): 3.6 min on 16 vCPUs (Intel Xeon).", "Together these used 83 vCPU-minutes."]}}